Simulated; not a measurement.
{"formula": "MnZn6Ga", "space_group": "Amm2", "property": "electric field gradients and quadrupole couplings", "method": {"name": "r²SCAN", "program": "dft", "known_error": "In our tests on 74 crystals, none a known magnet or with a U, 83 quadrupole couplings lay typically 10% from the measured ones, but small ones can be far off, and in four salts with nearly degenerate d orbitals Fe's Mössbauer splittings were mostly 1.6 to 3 times too large."}, "notes": ["The gradients are for atoms at rest. Vzz is the tensor's principal value of largest size. A coupling is the size of eQVzz/h, for the isotope's tabulated quadrupole moment Q (Stone, IAEA, INDC(NDS)-0833, 2021). A site's number counts its element's sites in the structure's order.", "At Mn, Zn1, Zn2, Zn3 and Zn4, a coarser mesh of k-points may change the gradient by up to a quarter, or by 0.04 × 10²¹ V/m² where it is small.", "The remaining notes are on the crystal's structure and ground state.", "r²SCAN can give a metal moments that are too large, or that the real one lacks, and can choose the wrong order."], "caution": "The crystal's structure or ground state is in some doubt; see the notes after the results.", "values": {"sites": {"Mn": {"Vzz_1e21_V_per_m2": -0.77, "asymmetry": 0.17, "isotope": "55Mn", "quadrupole_coupling_size_MHz": 6.14, "highest_NQR_line_MHz": 1.83}, "Zn1": {"Vzz_1e21_V_per_m2": 1.49, "asymmetry": 0.05, "isotope": "67Zn", "quadrupole_coupling_size_MHz": 4.4, "highest_NQR_line_MHz": 1.32}, "Zn2": {"Vzz_1e21_V_per_m2": 1.4, "asymmetry": 0.24, "isotope": "67Zn", "quadrupole_coupling_size_MHz": 4.14, "highest_NQR_line_MHz": 1.23}, "Zn3": {"Vzz_1e21_V_per_m2": -3.94, "asymmetry": 0.48, "isotope": "67Zn", "quadrupole_coupling_size_MHz": 11.6, "highest_NQR_line_MHz": 3.35}, "Zn4": {"Vzz_1e21_V_per_m2": 1.55, "asymmetry": 0.2, "isotope": "67Zn", "quadrupole_coupling_size_MHz": 4.56, "highest_NQR_line_MHz": 1.36}, "Ga": {"Vzz_1e21_V_per_m2": 3.01, "asymmetry": 0.3, "Vzz_axis": "at 61° to its shortest bond (to Zn)", "isotope": "69Ga", "quadrupole_coupling_size_MHz": 12.5, "highest_NQR_line_MHz": 6.32}}}, "structure": {"cell": {"a": 3.856, "b": 7.7, "c": 7.798}, "sites": [["Mn", "2a", 0, 0, 0], ["Zn", "2a", 0, 0, 0.4952], ["Zn", "2b", 0.5, 0, 0.2456], ["Zn", "4d", 0, 0.2462, 0.2512], ["Zn", "4e", 0.5, 0.248, 0.5048], ["Ga", "2b", 0.5, 0, 0.7611]], "relaxed_in": "r²SCAN", "starting_structure": "a calculated one from the Alexandria database"}, "ground_state": {"method": "r²SCAN", "program": "dft", "energy_above_hull_meV_per_atom": 57, "magnetic_order": "antiferromagnetic"}, "notes_on_the_results": {"notes": ["By Löwdin's projections, Ga's p orbital along the axis of Vzz holds 1.11 electrons, and the two across it 1.14 each on average. These counts move charge from anions to cations, so they compare only between sites with like neighbours, and to about 0.03 electron. In our tests an imbalance of under 0.2 electron followed the gradient poorly.", "The gradients are those of the magnetic state, whose order, uneven filling of the orbitals or slight distortion can give a site a gradient or an asymmetry that the structure's symmetry forbids. Where it makes a site's atoms differ, the largest is given. Vzz runs from −3.94 to −2.39 at Zn3 and from +0.81 to +1.55 at Zn4. An NQR line leaves out the hyperfine field of that order, which would split it.", "The remaining notes are on the crystal's structure and ground state.", "In its magnetic order, a distortion strains the crystal by up to 2.7% and shifts atoms by up to 0.02 Å, which is averaged out in the structure that is given."]}, "run_times": {"this_property": ["r²SCAN single point with electric field gradients, 2 runs (16 atoms, spin-polarised): 60 s (400 k-points) and 1.9 min (840 k-points) on 16 vCPUs (AMD EPYC).", "r²SCAN single point (16 atoms, 400 k-points, spin-polarised): 88 s on 16 vCPUs (AMD EPYC).", "Together these used 71 vCPU-minutes."]}}